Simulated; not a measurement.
{"formula": "Y2Co3Al9", "space_group": "Cmcm", "property": "surface energy and work function", "of": {"face": "(0 0 1)", "terminations": ["Y2Al3, with 2 Al at 1.65 Å beneath it as cut", "2 Al, with Al at 0.31 Å beneath it as cut"]}, "method": {"name": "r²SCAN on a slab", "program": "dft", "known_error": "In our r²SCAN tests, work functions were 0.2 eV too low on average and up to 0.7 (37 faces of 16 crystals), and five elements' mean surface energies within 21% of measurement; compounds' are untested."}, "notes": ["The slab has no spin, so any moment that Co would take up at the face is left out.", "The surface stress is rough: in our test on one face of a metal, it went from 0.8 to 1.9 N/m with the mesh and the thickness.", "The cut breaks 19.2 Al–Al (2.72 to 3.10 Å), 17.0 Y–Al (2.97 to 3.07 Å), 6.4 Co–Al (2.48 to 2.49 Å) and 4.3 Y–Co (3.31 Å) bonds per nm², for the two new faces together.", "The slab's two sides differ, so its energy and stress are their means, and any pair of numbers is in the order of the terminations.", "The slab is bare and stoichiometric. A learned potential (PET-OMat) chose its cut and starting positions, from which r²SCAN relaxed it, with its middle held. A reconstruction may have been missed, and no other thickness was tried."], "values": {"mean_surface_energy_J_per_m2": 1.75, "work_function_eV": [3.67, 4.51], "mean_tensile_surface_stress_averaged_over_directions_N_per_m": 1.4, "outer_atoms_move_out_from_slab_middle_A": [{"Y": 0.13, "Al": {"least": -0.08, "greatest": 0.02}}, {"Al": 0.04}]}, "structure": {"cell": {"a": 12.646, "b": 7.432, "c": 9.242}, "sites": [["Y", "8g", 0.1597, 0.1676, 0.25], ["Co", "4a", 0, 0, 0], ["Co", "8e", 0.329, 0, 0], ["Al", "4c", 0, 0.8736, 0.25], ["Al", "8f", 0, 0.3321, 0.0374], ["Al", "8g", 0.1073, 0.5538, 0.25], ["Al", "16h", 0.1688, 0.1667, 0.571]], "relaxed_in": "r²SCAN", "starting_structure": "a measured one from the Crystallography Open Database", "slab": {"atoms": 56, "thickness_A": 18.5, "surface_cell": {"a": 7.33, "b": 7.33, "gamma": 119.1}}}, "ground_state": {"method": "r²SCAN", "program": "dft", "energy_above_hull_meV_per_atom": 0, "magnetic_order": "none"}, "run_times": {"this_property": ["The learned potential PET-OMat, first guess at the structure, which DFT may not use (28 atoms): 15 s on 4 vCPUs (AMD EPYC).", "The learned potential PET-OMat, screening and relaxations of candidate slabs, 4 runs: from 1.9 min (at most 112 atoms, 1 face) to 7.7 min (at most 112 atoms, 12 faces) on 16 vCPUs (AMD EPYC), summing to 14 min.", "r²SCAN relaxation in a fixed cell (56 atoms, 20 k-points, cell with vacuum, 6 steps): 4 s on one H100 GPU.", "r²SCAN relaxation in a fixed cell (56 atoms, 25 k-points, cell with vacuum, 4 steps): 62 s on 16 vCPUs (AMD EPYC).", "r²SCAN single point, 5 runs: from 2.3 min (28 atoms, 8×8×8 k-mesh) to 9.4 min (56 atoms, 64 k-points, cell with vacuum) on 4 vCPUs, summing to 22 min.", "r²SCAN relaxation in a fixed cell (56 atoms, 20 k-points, cell with vacuum, 4 steps): 40 s on 16 vCPUs (AMD EPYC).", "r²SCAN single point (56 atoms, 48 k-points, cell with vacuum): 58 s on 16 vCPUs (AMD EPYC).", "Together these used 6.0 vCPU-hours and 4 s of an H100.", "These runs were for 3 cuts of its faces together."]}}